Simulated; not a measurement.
{"formula": "LiTaO3", "space_group": "R3c", "property": "surface energy and band edges", "of": {"face": "(1 1 -2 0)", "termination": "half a plane of O, with O at 0.64 Å and O at 1.00 Å beneath it as cut"}, "method": {"name": "r²SCAN on a slab", "program": "dft"}, "notes": ["The cut isn't flat, but goes round some atoms.", "The cut breaks 19.5 Li–O (2.04 to 2.27 Å) and 9.8 Ta–O (2.07 Å) bonds per nm², for the two new faces together.", "The slab is bare and stoichiometric. A learned potential (PET-OMat) chose its cut and starting positions, from which r²SCAN relaxed it.", "The values leave out spin–orbit coupling.", "The remaining notes are on the crystal's structure and ground state.", "In a wide-gap oxide of Ti, V, Nb, Ta, Mo or W, the gap in r²SCAN is typically 0 to 15% below the measured edge of absorption, by our tests.", "With spin–orbit coupling a gap in r²SCAN is usually too narrow, so it needn't be nearer the real one than the gap without."], "caution": "Some of these results are doubtful; see the notes after them.", "values": {"surface_energy_J_per_m2": null, "ionisation_energy_eV": null, "electron_affinity_eV": null}, "structure": {"cell": {"a": 5.137, "c": 13.801}, "sites": [["Li", "6a", 0, 0, 0], ["Ta", "6a", 0, 0, 0.2169], ["O", "18b", 0.0472, 0.3437, 0.2857]], "relaxed_in": "r²SCAN", "starting_structure": "a measured one from the Crystallography Open Database", "slab": {"atoms": 40, "thickness_A": 10.3, "surface_cell": {"a": 5.47, "b": 7.51, "gamma": 85.0}}}, "ground_state": {"method": "r²SCAN", "program": "dft", "energy_above_hull_meV_per_atom": 0, "magnetic_order": "none"}, "notes_on_the_results": {"notes": ["More than 3.5 Å below the face, neighbouring atoms move 0.8 Å against each other as the slab relaxes, so it may no longer be a piece of this crystal. So its figures are unreliable, and none is given as a value.", "The remaining notes are on the crystal's structure and ground state.", "Learned potentials relaxed some other structures of this formula and put them higher, and DFT didn't calculate them, so one may still be lower."], "on_the_method": {"known_error": "None applies, since it gives no value."}}, "run_times": {"this_property": ["The learned potential PET-OMat, first guess at the structure, which DFT may not use (10 atoms): 10 s on 4 vCPUs (AMD EPYC).", "The learned potential PET-OMat, screening and relaxations of candidate slabs, 5 runs (at most 128 atoms): from 1.8 min (1 face) to 9.7 min (13 faces) on 16 vCPUs (AMD EPYC), summing to 20 min.", "r²SCAN single point, 13 runs: from 33 s (10 atoms, 1,980 k-points) to 11 min (80 atoms, 66 k-points, cell with vacuum) on 16 vCPUs (AMD EPYC), summing to 36 min.", "r²SCAN single point, 7 runs: from 6 s (10 atoms, 112 k-points) to 44 s (70 atoms, 3 k-points, cell with vacuum) on 4 vCPUs (AMD EPYC), summing to 94 s.", "r²SCAN single point (160 atoms, 36 k-points, cell with vacuum): 12 min on 32 vCPUs (AMD EPYC).", "r²SCAN relaxation in a fixed cell, 3 runs (cell with vacuum): from 5.5 min (70 atoms, 8 k-points, 5 steps) to 7.6 min (110 atoms, 8 k-points, 8 steps) on 16 vCPUs (AMD EPYC), summing to 19 min.", "r²SCAN single point with band energies (110 atoms, 8 k-points, bands at 18 k-points, cell with vacuum): 6.0 min on 16 vCPUs (AMD EPYC).", "r²SCAN single point with band energies (10 atoms, 4×4×4 k-mesh, bands at 1 k-point): 2 s on 4 vCPUs (AMD EPYC).", "HSE06 single point with band energies (10 atoms, 4×4×4 k-mesh, bands at 3 k-points): 14 s on 16 vCPUs (AMD EPYC).", "HSE06 single point (70 atoms, 3 k-points, cell with vacuum): 12 min on 16 vCPUs (AMD EPYC).", "Together these used 31 vCPU-hours.", "These runs were for 6 cuts of its faces together."]}}